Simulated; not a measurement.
{"material": "amorphous Zr₇₁Hf₂₁P₈", "family": "amorphous metals", "design": {"base": "Zr", "second": "P", "second_percent": 8, "third": "Hf", "third_percent": 21, "fourth": null, "fourth_percent": 0}, "nominal_atomic_percent": {"Hf": 21.0, "P": 8.0, "Zr": 71.0}, "method": "One cell of this glass, which learned potentials quenched from the melt and DFT then relaxed. One cell's values scatter about the glass's. So fast a quench leaves more disorder than a real glass has, and the composition may really crystallise or unmix. VASP then calculated the cells in r²SCAN at one k-point, without spin. A cell counts as relaxed if no force is over 0.15 eV/Å. For the moduli, our DFT code relaxed the atoms of this cell further, to a tolerance of 0.01 eV/Å, in r²SCAN at one k-point, at VASP's volume and with spin treated as in VASP. No atom moved by more than 0.06 Å. Our DFT code then relaxed the atoms again under each of six strains, at ±1%. A cell gives no moduli if an atom then moves by over 0.15 Å. One k-point is coarse for a metal, so a finer mesh could move the moduli either way. The moduli are Voigt's averages, an upper bound. Neighbours are counted within the mean of their solid-angle shells (but within 0.4 Å of the sum of their covalent radii for a pair of B or P with B, Si, P or Ge), and their means are over the atoms. The mean bond length averages each kind of bond's median. The formation energy is from the elements' crystals and molecules, whose runs had their own cutoff and k-meshes, with no correction.", "check_against_measurements": {"summary": "Against measurements on amorphous metals, this method's mean error, and its root-mean-square error in a change, were: density 3% high and 9% (31 cases); Young's modulus 9% low and 17% (58 cases, and 2 with no value). Over amorphous materials of all sorts, they were 1% high and 2% for 50 bond lengths, and 1% high and 13% for 53 coordination numbers. No formation energy or thermal conductivity was compared. Magnetisations were compared almost only for alloys rich in Fe, Co and Ni. The spins start parallel, so a dilute alloy can keep a moment here and really be no ferromagnet, as Co₄₅Y₅₅ did, with 0.12 T. Moduli for which DFT relaxed the atoms under strain, as here, weren't compared with measurements. In those that were, a learned potential proposed how the atoms shift, which relaxes them less fully, and so gives stiffer values. So this record's method is probably further below measured moduli, on average, than that comparison shows.", "properties": {"density": {"bar": "missed, with an error in a change of 9%, against a bar of 5.5% and 80% for predicting no change", "least_change_taken_as_resolved": "10%"}, "Young's modulus": {"bar": "unchecked", "least_change_taken_as_resolved": "22%"}}}, "atoms_in_the_cell": {"Hf": 21, "P": 8, "Zr": 71}, "density_g_per_cm3": 7.842, "youngs_modulus_gpa": 68.63, "mean_coordination": 12.08, "mean_bond_length_angstrom": 3.163, "formation_energy_ev_per_atom": -0.129, "bulk_modulus_gpa": 98.786, "shear_modulus_gpa": 24.79, "failures": [], "structure_from_the_learned_potential": {"cubic_cell_side_angstrom": 13.036, "positions_angstrom": {"Hf": [[0.006, 9.026, 11.381], [11.614, 10.671, 5.726], [9.194, 12.523, 6.506], [3.893, 7.351, 4.416], [8.908, 8.176, 12.483], [12.796, 9.433, 8.204], [10.204, 2.206, 7.079], [7.972, 10.169, 10.514], [8.174, 12.483, 12.412], [11.712, 7.769, 4.403], [4.29, 9.79, 6.198], [6.135, 9.121, 3.58], [7.164, 10.413, 7.455], [10.071, 10.293, 8.274], [1.549, 6.518, 12.868], [4.151, 2.275, 1.366], [2.483, 1.496, 11.882], [10.946, 3.472, 12.799], [12.12, 12.825, 7.771], [10.967, 4.769, 5.76], [3.736, 12.179, 4.23]], "P": [[9.611, 11.922, 4.018], [12.088, 2.349, 1.986], [2.489, 2.747, 3.351], [10.087, 1.163, 11.849], [6.408, 3.579, 11.278], [8.466, 3.614, 5.439], [6.983, 8.058, 1.207], [5.363, 11.216, 2.397]], "Zr": [[1.23, 3.607, 1.01], [11.806, 5.436, 2.205], [1.668, 1.121, 5.418], [11.538, 6.456, 12.332], [1.389, 8.766, 5.606], [3.726, 4.189, 11.882], [6.504, 0.413, 1.884], [11.893, 1.843, 9.954], [3.913, 2.342, 7.022], [5.884, 4.568, 5.97], [8.413, 2.524, 10.029], [8.203, 10.815, 2.015], [5.763, 5.224, 9.269], [2.975, 9.738, 2.417], [0.969, 11.371, 4.162], [0.512, 6.058, 6.296], [8.9, 5.534, 1.117], [6.669, 12.642, 9.497], [0.587, 4.037, 11.124], [1.148, 0.679, 2.401], [4.838, 1.908, 4.387], [8.634, 5.307, 11.116], [10.704, 10.297, 0.199], [10.57, 7.462, 7.092], [5.562, 1.176, 12.159], [3.453, 6.893, 10.571], [0.219, 3.104, 7.262], [3.958, 11.993, 10.61], [8.898, 9.463, 5.082], [6.699, 11.862, 4.794], [3.859, 4.844, 2.499], [7.073, 1.752, 7.069], [0.151, 3.57, 4.164], [6.235, 7.561, 11.588], [4.272, 7.458, 1.166], [3.518, 12.342, 0.777], [6.087, 5.101, 0.343], [12.718, 0.94, 12.727], [11.563, 10.745, 2.779], [6.816, 3.491, 3.004], [9.917, 3.371, 3.098], [10.63, 7.852, 9.959], [6.372, 7.548, 6.289], [7.863, 7.67, 8.869], [2.867, 4.481, 5.452], [4.671, 12.493, 7.345], [5.229, 9.3, 9.292], [11.219, 4.791, 9.069], [5.851, 10.365, 12.96], [8.069, 2.605, 0.249], [8.498, 4.856, 7.781], [8.777, 6.235, 4.773], [1.774, 11.595, 7.072], [12.976, 8.455, 1.492], [3.429, 7.042, 7.498], [9.401, 13.002, 9.421], [2.435, 9.523, 9.19], [0.683, 11.197, 0.4], [2.629, 4.371, 8.851], [11.622, 0.73, 4.476], [10.226, 0.385, 1.531], [8.421, 1.216, 4.202], [4.992, 2.085, 9.522], [0.941, 11.961, 10.399], [9.597, 8.126, 2.311], [1.858, 1.229, 8.916], [0.573, 6.738, 9.416], [1.41, 6.513, 3.134], [3.019, 9.432, 12.246], [6.46, 6.296, 3.218], [11.153, 11.707, 10.942]]}}, "structure_relaxed_by_dft": {"cubic_cell_side_angstrom": 13.041, "positions_angstrom": {"Hf": [[12.963, 9.097, 11.315], [11.579, 10.607, 5.765], [9.266, 12.519, 6.502], [3.898, 7.334, 4.419], [8.859, 8.18, 12.408], [12.863, 9.367, 8.193], [10.226, 2.198, 7.08], [7.888, 10.182, 10.476], [8.146, 12.514, 12.385], [11.688, 7.663, 4.385], [4.357, 9.764, 6.193], [6.2, 9.087, 3.52], [7.32, 10.375, 7.419], [10.168, 10.263, 8.49], [1.457, 6.572, 12.891], [4.221, 2.328, 1.361], [2.477, 1.494, 11.903], [10.92, 3.471, 12.85], [12.143, 12.848, 7.747], [10.988, 4.782, 5.834], [3.701, 12.11, 4.319]], "P": [[9.676, 11.94, 4.025], [12.065, 2.374, 2.029], [2.491, 2.759, 3.336], [10.068, 1.18, 11.869], [6.455, 3.631, 11.282], [8.457, 3.619, 5.48], [6.982, 7.862, 1.174], [5.344, 11.216, 2.421]], "Zr": [[1.234, 3.584, 1.005], [11.853, 5.408, 2.129], [1.734, 1.168, 5.37], [11.497, 6.529, 12.341], [1.383, 8.777, 5.559], [3.718, 4.236, 11.855], [6.536, 0.408, 1.886], [11.943, 1.803, 9.984], [3.934, 2.262, 7.06], [5.879, 4.585, 6.032], [8.392, 2.45, 10.044], [8.215, 10.867, 2.062], [5.701, 5.226, 9.258], [2.926, 9.657, 2.394], [0.906, 11.366, 4.093], [0.461, 6.105, 6.426], [8.916, 5.519, 1.163], [6.661, 12.646, 9.396], [0.534, 4.026, 11.198], [1.098, 0.707, 2.392], [4.795, 1.85, 4.391], [8.69, 5.296, 11.141], [10.625, 10.321, 0.216], [10.48, 7.554, 7.012], [5.548, 1.243, 12.15], [3.439, 7.008, 10.63], [0.213, 3.015, 7.234], [4.076, 12.023, 10.75], [8.909, 9.432, 4.975], [6.721, 11.853, 4.829], [3.779, 4.884, 2.443], [7.125, 1.689, 7.04], [0.182, 3.652, 4.142], [6.254, 7.544, 11.515], [4.292, 7.446, 0.971], [3.509, 12.385, 0.851], [6.104, 5.151, 0.353], [12.726, 0.998, 12.727], [11.549, 10.678, 2.775], [6.785, 3.498, 3.075], [9.889, 3.386, 3.137], [10.625, 7.71, 9.918], [6.358, 7.585, 6.207], [7.837, 7.59, 8.861], [2.877, 4.476, 5.453], [4.633, 12.355, 7.384], [5.26, 9.362, 9.246], [11.306, 4.769, 9.018], [5.854, 10.325, 13.006], [8.053, 2.626, 0.295], [8.552, 4.774, 7.843], [8.73, 6.205, 4.725], [1.725, 11.619, 6.949], [12.893, 8.438, 1.507], [3.337, 7.184, 7.536], [9.42, 12.978, 9.419], [2.546, 9.742, 9.111], [0.627, 11.234, 0.352], [2.639, 4.328, 8.885], [11.666, 0.799, 4.578], [10.256, 0.389, 1.519], [8.455, 1.222, 4.213], [5.079, 2.152, 9.517], [0.978, 11.926, 10.418], [9.597, 8.163, 2.234], [1.916, 1.148, 8.962], [0.692, 6.751, 9.528], [1.381, 6.557, 3.198], [2.946, 9.515, 12.245], [6.369, 6.236, 3.225], [11.198, 11.787, 11.017]]}}, "run_times": ["tight r²SCAN relaxation in our DFT code, 6 runs (100 atoms): 54 to 78 s each on 16 vCPUs (AMD EPYC, Intel Xeon).", "r²SCAN relaxations in our DFT code at a strain of each sign, 26 runs (100 atoms): 63 to 181 s each on 16 vCPUs (AMD EPYC, Intel Xeon)."]}